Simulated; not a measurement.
{"formula": "Na4Ni5O10", "space_group": "P-1", "property": "refractive index and optical absorption", "method": {"name": "r²SCAN+U by independent particles, moved to HSE06's gap, without excitons, local fields, phonons or spin–orbit coupling", "program": "dft", "known_error": "We have no test on magnets, and in our tests on 54 other crystals with direct gaps over 1.2 eV, it missed the refractive index measured below the gap by 3% on average."}, "notes": ["The onsets share the error of HSE06's gap. In our tests on 44 magnetic insulators of 3d metals, HSE06 missed the measured gap, mostly an edge of absorption, by 0.7 eV on average, and was usually too wide.", "The remaining notes are on the crystal's structure and ground state.", "In our tests on oxides of divalent Mn or Ni, the gap in r²SCAN with a U was mostly too narrow, by up to 1.8 eV.", "r²SCAN+U can choose the wrong magnetic order, or give one to a crystal that really has none."], "caution": "Some of these results are doubtful; see the notes after them.", "values": {"refractive_index_at_long_wavelengths": 2.41, "electronic_permittivity": 5.8, "refractive_index_at_589_nm": 2.92, "refractive_index_at_589_nm_by_polarisation": {"at 28° from b": 2.36, "at 50° from a": 3.09, "at 40° from a": 3.24}, "birefringence_at_long_wavelengths": 0.488, "birefringence_at_589_nm": 0.879, "abbe_number": null, "onset_of_direct_absorption_at_1_per_μm_eV": 2.05, "onset_above_band_gap_eV": 0.05, "onset_of_direct_absorption_at_10_per_μm_eV": 2.53, "direct_absorption_at_589_nm_per_μm": 5.0, "efficiency_of_an_ideal_solar_cell_0.5_μm_thick_by_direct_absorption_percent": 21.0}, "structure": {"cell": {"a": 5.12, "b": 6.266, "c": 6.847, "alpha": 110.05, "beta": 96.36, "gamma": 106.21}, "sites": [["Na", "2i", 0.1857, 0.8786, 0.3741], ["Na", "2i", 0.3993, 0.306, 0.8103], ["Ni", "1a", 0, 0, 0], ["Ni", "2i", 0.2037, 0.4027, 0.4026], ["Ni", "2i", 0.3983, 0.8006, 0.7958], ["O", "2i", 0.1021, 0.9051, 0.711], ["O", "2i", 0.1301, 0.4897, 0.6755], ["O", "2i", 0.316, 0.3185, 0.1408], ["O", "2i", 0.3321, 0.8856, 0.0737], ["O", "2i", 0.479, 0.7234, 0.5231]], "relaxed_in": "r²SCAN+U (U = 2.4 eV on Ni)", "starting_structure": "a calculated one from the Materials Project"}, "ground_state": {"method": "r²SCAN+U", "program": "dft", "energy_above_hull_meV_per_atom": 0, "magnetic_order": "antiferromagnetic", "kind_of_order_is_decided_in_this_method": false}, "notes_on_the_results": {"notes": ["Every transition is moved up by 1.30 eV, which makes the least direct gap 2.04 eV, as in HSE06. The band gap in HSE06 is 2.00 eV, and without phonons nothing is absorbed between the two.", "The transition across r²SCAN+U's least direct gap is forbidden or nearly so: its Kane energy 2|p|²/m is under 0.01 eV. No transition at that point up to 3.0 eV higher has a mean Kane energy of 1 eV.", "The polarisations' onsets lie close together: their spread, from where one reaches 1 per μm to where all do, is 0.03 eV.", "Up to 9 eV, the mean ε₂, smoothed by 0.1 eV, has peaks of 9.0 at 4.2 eV and 6.7 at 5.2 eV.", "Light of 589 nm lies above the direct gap, so the index there is the real part of a complex one, which we haven't tested and which can change fast with the wavelength. The mean index rises by 0.1643 from 656 to 486 nm, for an Abbe number of 11.6, which doesn't count, since the crystal absorbs at or near those wavelengths.", "Sunlight (AM1.5G) offers 14.6 mA/cm² above the band gap of 2.00 eV, of which a film 500 nm thick on a mirror, with no reflection at its front, absorbs 13.4. With only the radiative loss of a perfect absorber with that gap, a film's efficiency would be 21.0%. That is as uncertain as the absorption near the edge.", "The shift exceeds the gap that it corrects, so the strength of the absorption near the edge is uncertain. Where that absorption is strong, the index is uncertain too, even at long wavelengths. In a magnet one shift for all transitions is crude, and those within an ion's own shell, which colour many such crystals, are missing.", "The remaining notes are on the crystal's structure and ground state.", "The magnetic order is undecided, since the lowest states are too close to rank with confidence.", "The gap depends on the order: in r²SCAN+U and on the same k-points, another state, with a net moment of 2.0 μB per formula unit, has a gap that is 0.07 eV wider."]}, "run_times": {"this_property": ["HSE06 single point with band energies (38 atoms, 24 k-points, bands at 8 k-points, spin-polarised): 80 s on 32 vCPUs (AMD EPYC).", "r²SCAN+U single point with independent-particle optics (38 atoms, 144 k-points, 329 bands, k·p interpolation between the k-points, spin-polarised): 12 min on 16 vCPUs (Intel Xeon).", "r²SCAN+U single point with independent-particle optics (38 atoms, 144 k-points, 1 k-point for the optics, 96 empty bands, spin-polarised): 3.6 min on 16 vCPUs (Intel Xeon).", "Together these used 4.8 vCPU-hours."]}}